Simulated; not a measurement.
{"formula": "Ca4Al6CrO16", "space_group": "I-4", "property": "band gap", "method": {"name": "HSE06, without phonons or spin–orbit coupling, but for the values that name the coupling", "program": "dft", "known_error": "We have no test on chromates, and in our tests on 35 oxides of other early transition metals with wide gaps, HSE06 lay 1.0 eV above the measured edge of absorption on average."}, "notes": ["The chromate ion also absorbs light below this gap, by an excitation within the ion, so the gap is no edge of absorption."], "values": {"band_gap_eV": 4.26, "gap_type": "direct", "valence_top_at": "Γ", "conduction_bottom_at": "Γ", "least_direct_gap_eV": 4.26, "band_gap_with_spin_orbit_eV": 4.26}, "structure": {"cell": {"a": 9.233, "c": 9.385}, "sites": [["Ca", "8g", 0.2078, 0.2608, 0.0246], ["Al", "2a", 0, 0, 0], ["Al", "2b", 0, 0, 0.5], ["Al", "8g", 0.0142, 0.2482, 0.7449], ["Cr", "2c", 0, 0.5, 0.25], ["O", "8g", -0.0135, 0.6446, 0.1493], ["O", "8g", 0.0229, 0.8419, 0.9042], ["O", "8g", 0.0692, 0.1484, 0.5963], ["O", "8g", 0.1481, 0.6647, 0.7039]], "relaxed_in": "r²SCAN", "starting_structure": "a calculated one from the Materials Project"}, "ground_state": {"method": "r²SCAN", "program": "dft", "energy_above_hull_meV_per_atom": 22, "band_gap_eV": 3.0, "magnetic_order": "none"}, "notes_on_the_results": {"notes": ["Spin–orbit coupling doesn't change the gap in r²SCAN on this structure, and so is taken not to change HSE06's."]}, "run_times": {"this_property": ["HSE06 single point with band energies (27 atoms, 16 k-points, bands at 2 k-points): 42 s on 16 vCPUs (AMD EPYC).", "r²SCAN+SOC single point with band energies (27 atoms, 3×3×3 k-mesh, with a search for the band edges over many further k-points): 76 s on 16 vCPUs (AMD EPYC).", "Together these used 31 vCPU-minutes.", "Of these, the runs added for a study of the band edges with spin–orbit coupling (methods run: r²SCAN+SOC) used 20 vCPU-minutes.", "A calculation may also rest on runs that weren't added for it."]}}